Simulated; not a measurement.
{"material": "amorphous Sc₀.₈Hf₀.₂O₀.₉₇N₀.₄₂ on 4H-SiC", "family": "amorphous insulators on GaN and silicon carbide", "design": {"channel": "4H-SiC", "host": "Sc", "guest": "Hf", "share": 0.2, "nitrogen": 0.3}, "what": "one cell of amorphous Sc₀.₈Hf₀.₂O₀.₉₇N₀.₄₂", "formula": "Hf9Sc36N18O45", "method": "Quenched from the melt with the learned potential PET-MAD, which also gave the vibrations, and relaxed with its cell in r²SCAN (our DFT code). The gap with vibrations is from one snapshot, so its difference from the gap at rest is noisy. A gap is at Γ. It passes over one filled level for every 20 anions, and up to as many empty ones that are spread over fewer than ten atoms. The optical permittivity is from r²SCAN in VASP.", "check_against_measurements": {"summary": "Barriers for holes were compared with 18 photoemission values from three groups, mostly of simple oxides on GaN. A change of insulator within one group's values was 0.63 eV off, against 1.03 eV for predicting no change, but among the metal oxides alone it was hardly better than predicting no change. Barriers for electrons failed the same check (1.6 eV off, no better than no change), and oxynitrides, the interface's own dipole and the other properties are unchecked.", "properties": {"barrier for holes": {"bar": "missed, with an error in a change of 0.63 eV, where 0.5 was allowed and predicting no change gives 1.03", "least_change_taken_as_resolved": "0.65 eV"}}, "failed": {"barrier for electrons": "an error in a change of 1.63 eV, against a bar of 0.50 and 1.60 for predicting no change"}}, "known_limit": "Against 12 measured cases on GaN and SiC, ten of this method's conduction edges were within about 0.8 eV, as often high as low. MgO's was about 3 eV too low, and that of an oxide of Al and Ti 1.5 eV too high. So a change in the barrier for electrons between insulators was no better than predicting none.", "caveats": ["By our own rule, a cell is partly crystallised if its cations' strongest Bragg peak is over half a perfect crystal's. Glassy ones have 0.15 to 0.4 of it, and some lie between.", "The hybrid's gaps of these glasses can miss those of real films by about 2 eV either way. Silica's is 9.9 eV against a measured 8.9 (Afanas'ev and Stesmans, 2000), and MgO's barriers on GaN are 2.3 eV for holes and 0.1 for electrons, against a measured 1.2 and 2.8 (Supardan and colleagues, 2019)."], "quench_ps": 13.8, "partly_crystallised": false, "gap_ev": {"r2scan": 3.226, "hse06": 4.162, "dielectric_dependent_pbe0": 4.503, "dielectric_dependent_pbe0_with_vibrations": 4.338}, "cations": {"Hf": {"anions_around": 5.667, "median_bond_angstrom": 2.116}, "Sc": {"anions_around": 5.639, "median_bond_angstrom": 2.13}}, "largest_force_left_ev_angstrom": 0.048, "structure_from_learned_potential": {"lattice_angstrom": [[11.159, 0.0, 0.0], [0.0, 11.159, 0.0], [0.0, 0.0, 11.159]], "sites_fractional": [["N", 0.194, 0.1587, 0.9746], ["O", 0.4962, 0.8244, 0.1985], ["O", 0.9566, 0.5012, 0.1842], ["Sc", 0.1825, 0.2895, 0.6165], ["N", 0.5211, 0.2618, 0.9816], ["O", 0.7152, 0.7586, 0.5388], ["Sc", 0.598, 0.0488, 0.3849], ["Sc", 0.7054, 0.9196, 0.6368], ["Sc", 0.8915, 0.7145, 0.6903], ["O", 0.0803, 0.0425, 0.2867], ["Sc", 0.1019, 0.7471, 0.8764], ["O", 0.7946, 0.5548, 0.0269], ["N", 0.9119, 0.0936, 0.8566], ["Sc", 0.6484, 0.4116, 0.9896], ["Sc", 0.3219, 0.2737, 0.0656], ["O", 0.0062, 0.8445, 0.0249], ["Sc", 0.0162, 0.4269, 0.354], ["Sc", 0.8967, 0.0948, 0.3243], ["N", 0.9807, 0.7809, 0.2729], ["O", 0.6326, 0.0643, 0.7465], ["Hf", 0.358, 0.2194, 0.3564], ["Sc", 0.158, 0.5403, 0.1617], ["Sc", 0.6079, 0.6884, 0.813], ["Sc", 0.7886, 0.1699, 0.7312], ["N", 0.4233, 0.6312, 0.4032], ["N", 0.3175, 0.4085, 0.6757], ["Sc", 0.0948, 0.7501, 0.4411], ["O", 0.5599, 0.2907, 0.6964], ["O", 0.5727, 0.9685, 0.5384], ["N", 0.8188, 0.324, 0.6227], ["Hf", 0.094, 0.8965, 0.1914], ["O", 0.2734, 0.6464, 0.9018], ["O", 0.2168, 0.8467, 0.3394], ["O", 0.5752, 0.0737, 0.1948], ["Sc", 0.4587, 0.4845, 0.2733], ["N", 0.8834, 0.0687, 0.1446], ["Hf", 0.0574, 0.2123, 0.8729], ["N", 0.5136, 0.7241, 0.9557], ["O", 0.7398, 0.8185, 0.7929], ["Hf", 0.8217, 0.7775, 0.3818], ["N", 0.3474, 0.3934, 0.4129], ["O", 0.9376, 0.7095, 0.5163], ["O", 0.7333, 0.1936, 0.3561], ["Sc", 0.4007, 0.9944, 0.1775], ["Sc", 0.2314, 0.996, 0.4547], ["Hf", 0.2646, 0.5418, 0.4768], ["Hf", 0.5479, 0.0968, 0.9138], ["N", 0.2441, 0.8679, 0.8251], ["O", 0.5604, 0.496, 0.8451], ["O", 0.0884, 0.9204, 0.5329], ["Sc", 0.3241, 0.8102, 0.6682], ["N", 0.9725, 0.8485, 0.7836], ["Sc", 0.3503, 0.7395, 0.2711], ["Sc", 0.6099, 0.2551, 0.2107], ["O", 0.0869, 0.4218, 0.5317], ["O", 0.8447, 0.4597, 0.3895], ["O", 0.7581, 0.3124, 0.8673], ["Sc", 0.9437, 0.4644, 0.9997], ["O", 0.2818, 0.1424, 0.1964], ["O", 0.3329, 0.595, 0.1553], ["O", 0.2231, 0.6953, 0.5736], ["O", 0.4184, 0.994, 0.9817], ["Sc", 0.4326, 0.3314, 0.8174], ["Hf", 0.6918, 0.4234, 0.7165], ["O", 0.748, 0.3249, 0.1196], ["O", 0.263, 0.8585, 0.1192], ["O", 0.8067, 0.5616, 0.742], ["O", 0.6255, 0.4107, 0.316], ["O", 0.8452, 0.0332, 0.618], ["Sc", 0.9087, 0.6997, 0.1166], ["O", 0.2258, 0.1764, 0.4768], ["Hf", 0.7288, 0.3471, 0.4587], ["Sc", 0.4846, 0.0986, 0.6227], ["O", 0.0472, 0.6115, 0.7512], ["O", 0.4938, 0.7263, 0.6781], ["Sc", 0.7311, 0.9677, 0.1581], ["O", 0.4079, 0.1453, 0.7885], ["O", 0.4379, 0.309, 0.2099], ["O", 0.7712, 0.8158, 0.0573], ["Sc", 0.9664, 0.4581, 0.6672], ["Sc", 0.8255, 0.1852, 0.0156], ["O", 0.181, 0.364, 0.1582], ["N", 0.7635, 0.9445, 0.3431], ["Sc", 0.0136, 0.9911, 0.6772], ["N", 0.6197, 0.4818, 0.5559], ["Sc", 0.209, 0.4997, 0.8051], ["O", 0.7061, 0.0374, 0.9787], ["O", 0.751, 0.6727, 0.2521], ["O", 0.9924, 0.2583, 0.3081], ["O", 0.9786, 0.2865, 0.0241], ["O", 0.3389, 0.9754, 0.605], ["Sc", 0.2673, 0.0491, 0.8431], ["Sc", 0.5628, 0.6562, 0.5238], ["Sc", 0.6144, 0.7111, 0.1113], ["Sc", 0.7622, 0.4915, 0.2175], ["O", 0.4, 0.0233, 0.3559], ["Hf", 0.8637, 0.9171, 0.9158], ["N", 0.5668, 0.5282, 0.115], ["Sc", 0.0913, 0.1993, 0.167], ["O", 0.0538, 0.6092, 0.0128], ["N", 0.151, 0.5812, 0.3437], ["O", 0.1381, 0.1272, 0.7228], ["Sc", 0.422, 0.5614, 0.992], ["Sc", 0.468, 0.3729, 0.5533], ["O", 0.3168, 0.4139, 0.9364], ["Sc", 0.3528, 0.8152, 0.9637], ["N", 0.0728, 0.3698, 0.7815], ["N", 0.5125, 0.2084, 0.4663]]}, "structure_after_r2scan": {"lattice_angstrom": [[11.105, 0.002, -0.199], [0.002, 11.215, -0.284], [-0.199, -0.284, 11.209]], "sites_fractional": [["N", 0.196, 0.1565, 0.967], ["O", 0.5028, 0.8265, 0.202], ["O", 0.9514, 0.4975, 0.1878], ["Sc", 0.1785, 0.2867, 0.6204], ["N", 0.5266, 0.2616, 0.9875], ["O", 0.7134, 0.7621, 0.5282], ["Sc", 0.607, 0.0553, 0.3811], ["Sc", 0.6916, 0.9129, 0.6412], ["Sc", 0.8902, 0.7136, 0.6871], ["O", 0.0888, 0.0417, 0.2901], ["Sc", 0.1019, 0.7451, 0.876], ["O", 0.7853, 0.5576, 0.0301], ["N", 0.9076, 0.0927, 0.8541], ["Sc", 0.6475, 0.418, 0.9941], ["Sc", 0.3222, 0.2741, 0.0626], ["O", 0.009, 0.837, 0.0259], ["Sc", 0.0118, 0.4267, 0.3577], ["Sc", 0.9041, 0.0992, 0.3148], ["N", 0.983, 0.7811, 0.2721], ["O", 0.6269, 0.0629, 0.7467], ["Hf", 0.3618, 0.2205, 0.3541], ["Sc", 0.1506, 0.5352, 0.1661], ["Sc", 0.6117, 0.6856, 0.8204], ["Sc", 0.7838, 0.165, 0.7267], ["N", 0.4214, 0.6347, 0.4067], ["N", 0.3143, 0.4061, 0.683], ["Sc", 0.0956, 0.7517, 0.4394], ["O", 0.5593, 0.2877, 0.6986], ["O", 0.5744, 0.9768, 0.5296], ["N", 0.8135, 0.3182, 0.6237], ["Hf", 0.0987, 0.8921, 0.1948], ["O", 0.2665, 0.648, 0.9116], ["O", 0.2198, 0.842, 0.3404], ["O", 0.5744, 0.0747, 0.192], ["Sc", 0.4558, 0.4851, 0.2765], ["N", 0.8903, 0.0648, 0.1347], ["Hf", 0.0559, 0.211, 0.8691], ["N", 0.5125, 0.7216, 0.9582], ["O", 0.7412, 0.8177, 0.7956], ["Hf", 0.8242, 0.7892, 0.3803], ["N", 0.3501, 0.3956, 0.4131], ["O", 0.9391, 0.7268, 0.5173], ["O", 0.7389, 0.1964, 0.3463], ["Sc", 0.4012, 0.9956, 0.174], ["Sc", 0.2342, 0.9987, 0.4548], ["Hf", 0.263, 0.5426, 0.4774], ["Hf", 0.5447, 0.0962, 0.9124], ["N", 0.2462, 0.8638, 0.8193], ["O", 0.5603, 0.4924, 0.8483], ["O", 0.0907, 0.9272, 0.5278], ["Sc", 0.3307, 0.8109, 0.6647], ["N", 0.9743, 0.8485, 0.7853], ["Sc", 0.3604, 0.7453, 0.2737], ["Sc", 0.6081, 0.2561, 0.1977], ["O", 0.0839, 0.4156, 0.5342], ["O", 0.8412, 0.4555, 0.398], ["O", 0.7682, 0.3248, 0.873], ["Sc", 0.9294, 0.4552, 0.0019], ["O", 0.2821, 0.1429, 0.1905], ["O", 0.3262, 0.596, 0.1623], ["O", 0.223, 0.6978, 0.5724], ["O", 0.4186, 0.9948, 0.9781], ["Sc", 0.4335, 0.3322, 0.8193], ["Hf", 0.6935, 0.4219, 0.7226], ["O", 0.751, 0.3291, 0.1199], ["O", 0.2674, 0.8616, 0.1196], ["O", 0.8038, 0.5645, 0.7414], ["O", 0.6242, 0.4119, 0.3139], ["O", 0.8346, 0.0206, 0.6193], ["Sc", 0.9061, 0.6976, 0.1141], ["O", 0.2452, 0.1786, 0.4864], ["Hf", 0.7189, 0.3435, 0.4582], ["Sc", 0.4843, 0.1036, 0.618], ["O", 0.0462, 0.6095, 0.7473], ["O", 0.5055, 0.7359, 0.6804], ["Sc", 0.7302, 0.9699, 0.1503], ["O", 0.4061, 0.1482, 0.7876], ["O", 0.4368, 0.3077, 0.2108], ["O", 0.7706, 0.8151, 0.0549], ["Sc", 0.9629, 0.4531, 0.6664], ["Sc", 0.8277, 0.1857, 0.0142], ["O", 0.1847, 0.3621, 0.1547], ["N", 0.7701, 0.9523, 0.3332], ["Sc", 0.0075, 0.9838, 0.6738], ["N", 0.6137, 0.4801, 0.5636], ["Sc", 0.2042, 0.4963, 0.8119], ["O", 0.7053, 0.039, 0.9766], ["O", 0.7539, 0.6755, 0.2535], ["O", 0.0007, 0.2579, 0.3014], ["O", 0.9826, 0.283, 0.0245], ["O", 0.343, 0.9748, 0.6069], ["Sc", 0.2668, 0.0467, 0.8319], ["Sc", 0.5666, 0.6534, 0.5264], ["Sc", 0.6173, 0.7101, 0.1155], ["Sc", 0.7627, 0.4928, 0.2278], ["O", 0.3996, 0.0275, 0.3524], ["Hf", 0.867, 0.9172, 0.9179], ["N", 0.5615, 0.5312, 0.1216], ["Sc", 0.0964, 0.1975, 0.161], ["O", 0.0442, 0.5959, 0.0132], ["N", 0.1421, 0.574, 0.3498], ["O", 0.1313, 0.1228, 0.7181], ["Sc", 0.4141, 0.5651, 0.0009], ["Sc", 0.4639, 0.3732, 0.5601], ["O", 0.3177, 0.4135, 0.9399], ["Sc", 0.3538, 0.8174, 0.9615], ["N", 0.0694, 0.3657, 0.7807], ["N", 0.525, 0.2162, 0.4638]]}, "run_times": ["r²SCAN and HSE06 on the channel's crystal in our DFT code (8 atoms): 8 s on 16 vCPUs (Intel Xeon).", "melt, quench and vibrations of the glass with PET-MAD, 6 runs (108 atoms): 2,408 to 2,634 s each on 4 vCPUs (AMD EPYC).", "r²SCAN relaxation of the glass in our DFT code, 6 runs (108 atoms): 141 to 723 s each on 16 vCPUs (AMD EPYC, Intel Xeon).", "levels of the glass in our DFT code, once with HSE06 and twice with dielectric-dependent PBE0, 6 runs (108 atoms): 315 to 1,422 s each on 16 vCPUs (AMD EPYC, Intel Xeon).", "melt and quench of the insulator on the channel with PET-MAD, 10 runs (286 atoms): 1,500 to 2,604 s each on 16 vCPUs (AMD EPYC).", "r²SCAN relaxation of the stack in our DFT code, 10 runs (382 atoms): 247 to 513 s each on 16 vCPUs (AMD EPYC, Intel Xeon)."]}